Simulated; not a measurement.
{"formula": "WTe3", "space_group": "P2_1/c", "property": "relaxed structure and formation energy", "method": {"name": "r²SCAN+rVV10", "program": "our DFT code", "known_error": "On layered crystals in our tests, it missed measured formation enthalpies by 0.08 eV per atom and volumes by 1.9% on average. Its competing phases and elements may have used any of our builds. Put on one zero, their energies agreed within 0.13 meV per atom in nine of ten, but about one magnetic run in fifty ended in another state."}, "notes": ["A learned potential took the relaxation's first steps, and DFT finished it. No distortion of lower symmetry was looked for, except any that an order of spins or orbitals brings, so the crystal may be unstable against one.", "The values with spin–orbit coupling rest on a further run, with no atom moved. All the others leave it out. In our tests on six compounds, our DFT code and VASP differed by 0.01 eV per atom on average in the coupling's effect on the formation energy.", "The hull is built from a list of measured and predicted phases of these elements, in the same method. Most of those were relaxed by a learned potential and then loosely by DFT, which in a few left the potential's cell as it was.", "In our tests the cohesive energies of 22 transition metals missed by 0.4 eV per atom on average, and a compound carries its elements' errors in proportion.", "A label such as W1 counts that element's sites, in the structure's order.", "The formation energy is relative to bcc W and trigonal Te.", "Our list of phases has no other structure of this formula, so none was compared."], "caution": "Some of these results are doubtful; see the notes after them.", "values": {"formation_energy_eV_per_atom": -0.007, "energy_above_hull_meV_per_atom": 79, "cohesive_energy_eV_per_atom": 3.98, "band_gap_eV": 0.0, "states_at_fermi_level_per_eV_per_atom": 0.26, "unenhanced_sommerfeld_coefficient_mJ_per_K2_per_mol_of_atoms": 0.62, "density_g_per_cm3": 8.46, "volume_Å3_per_atom": 27.79, "magnetic_order": "none", "formation_energy_with_spin_orbit_eV_per_atom": 0.006, "band_gap_with_spin_orbit_eV": 0.0, "states_at_fermi_level_with_spin_orbit_per_eV_per_atom": 0.22, "dimensions_of_bonding": 2, "is_polar": false, "nearest_neighbours_Å": {"W–Te": 2.65}, "neighbours": {"W1": "6 Te at 2.70 to 2.89 Å and 3 W (1 at 2.86, 1 at 3.04 and 1 at 3.13 Å) [WTe₆ octahedron, angles 73 to 114°]", "W2": "6 Te at 2.65 to 2.91 Å and 2 W at 2.86 and 3.13 Å [WTe₆ octahedron, angles 78 to 117°]", "Te1 and Te2": "2 W at 2.83 to 2.91 Å and 2 Te (1 at 2.89 and 1 at 3.28 Å)", "Te3": "3 W (1 at 2.65, 1 at 2.71 and 1 at 2.74 Å)", "Te4": "1 W at 2.80 Å and 2 Te at 2.89 Å", "Te5 and Te6": "2 W at 2.67 to 2.75 Å and 1 Te at 2.87 Å"}, "lowest_mixture_of_other_formulas": [{"formula": "WTe2", "space_group": "Pmn2_1", "share_of_atoms": 0.75, "formation_energy_eV_per_atom": -0.115, "structure_is_from": "the Materials Project"}, {"formula": "Te", "share_of_atoms": 0.25}], "energy_above_that_mixture_meV_per_atom": 79}, "structure": {"cell": {"a": 8.12, "b": 10.859, "c": 11.233, "beta": 116.13}, "sites": [["W", "4e", 0.0036, -0.0093, 0.1363], ["W", "4e", 0.0311, 0.7369, 0.5186], ["Te", "4e", 0.1752, 0.127, 0.7253], ["Te", "4e", 0.1771, 0.1209, 0.386], ["Te", "4e", 0.2707, 0.1014, 0.0913], ["Te", "4e", 0.2752, 0.5643, 0.0901], ["Te", "4e", 0.2822, 0.6551, 0.4412], ["Te", "4e", 0.2884, 0.6656, 0.7552]], "relaxed_in": "r²SCAN+rVV10", "before_relaxation": {"source": "a guess, made by putting other elements into another crystal's structure, and relaxing or resizing it with learned potentials", "space_group": "P2_1/c", "cell": {"a": 8.391, "b": 10.934, "c": 11.208, "beta": 116.27}, "sites": [["W", "4e", 0.0005, 0, 0.1327], ["W", "4e", 0.0371, 0.7366, 0.5127], ["Te", "4e", 0.1653, 0.1248, 0.724], ["Te", "4e", 0.166, 0.1251, 0.3851], ["Te", "4e", 0.2622, 0.1053, 0.0869], ["Te", "4e", 0.2703, 0.5643, 0.0888], ["Te", "4e", 0.2781, 0.6577, 0.4358], ["Te", "4e", 0.2789, 0.6579, 0.7496]]}}, "notes_on_the_results": {"notes": ["The states at the Fermi level are averaged over about 0.1 eV. Its bands overlap so little that this average may be what gives it most of them, so they and the Sommerfeld coefficient are only rough.", "Through its 6 Te, W1 shares edges with 3 W, and corners with 2 W (W–Te–W 121°). Through its 6 Te, W2 shares edges with 2 W, and corners with 2 W (W–Te–W 121°).", "The strongest bonds, judged by their lengths, form layers, and the shortest contact between those is Te–Te at 3.85 Å.", "The relaxed crystal is itself among the listed phases, one built by analogy with a form of CrTe₃.", "No lower state came from starting with parallel or opposed spins. The first, coarse run had moments, which died in the relaxation.", "Any gap is under 0.05 eV, as the valence and conduction bands touch or nearly do.", "With spin–orbit coupling any gap is at most 0.01 eV."]}, "run_times": {"relaxation_and_ground_state": ["The learned potential PET-MAD, first guess at the structure, which DFT may not use (32 atoms): 14 s on 4 vCPUs (AMD EPYC).", "Our DFT code, r²SCAN+rVV10 single point, 12 runs: from 16 s (32 atoms, 40 k-points, light settings) to 2.0 min (64 atoms, 24 k-points, spin-polarised, light settings) on 16 vCPUs (AMD EPYC), summing to 9.6 min.", "Our DFT code, r²SCAN+rVV10 relaxation, 3 runs (32 atoms): from 76 s (120 k-points, 4 steps) to 9.5 min (48 k-points, spin-polarised, 24 steps) on 16 vCPUs (AMD EPYC), summing to 19 min.", "Our DFT code, r²SCAN+rVV10 single point with band energies, 3 runs (32 atoms, 60 k-points): from 37 s (bands at 20 k-points) to 83 s (bands at 103 k-points) on 16 vCPUs (AMD EPYC), summing to 3.0 min.", "Our DFT code, r²SCAN+rVV10 single point with density of states (32 atoms, 24 k-points, 192-point k-mesh for the density of states): 1.7 min on 16 vCPUs (AMD EPYC).", "Our DFT code, r²SCAN+rVV10+SOC single point with density of states (32 atoms, 24 k-points, 192-point k-mesh for the density of states): 45 min on 16 vCPUs (AMD EPYC).", "Our DFT code, r²SCAN+rVV10+SOC single point with band energies (32 atoms, 24 k-points, bands at 14 k-points): 80 s on 16 vCPUs (AMD EPYC).", "Together these used 21 vCPU-hours."]}}